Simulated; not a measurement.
{"property": "adsorption energy", "adsorbate": "InCl3", "adsorbate_name": "indium trichloride", "adsorbate_formula": "Cl3In", "surface": "bare α-Al₂O₃(0001)", "series": ["Adsorption of the compounds MCl3 on bare α-Al₂O₃(0001), changing the central atom M", "Adsorption of InCl3 on bare oxides, changing the oxide", "Adsorption of InCl3 on α-Al₂O₃(0001), changing how the surface is ended"], "definition": "The energy of the slab with one adsorbate, less those of the relaxed clean slab and the free adsorbate, so that a negative one means binding. It has no zero-point, thermal or spin–orbit term.", "method": "Plane-wave PAW DFT, with a dipole correction and Gaussian smearing of 0.01 eV, extrapolated to none. r²SCAN+rVV10 relaxed the slabs at a cutoff of 570 eV with the Γ point. rev-vdW-DF2, RPBE-D3, HSE06-D3 and ωB97M-V are self-consistent single points on those structures, at 510 eV (570 for ωB97M-V). D3 is the dftd3 library's, with zero damping for RPBE and Becke–Johnson damping for HSE06. The free adsorbate is in a box, at Γ. The DFT code's cutoffs are the middle of a smooth edge, and its single points have its search for lower electronic states. The slab's runs have no spin, and that with the adsorbate was tested for a magnetic state.", "slab": "The slab was cut from the bulk crystal, with 4 Al–O₃–Al layers, of which the lowest is held. Its back is bare and relaxed. Its cell has 56 Al and 84 O, and one adsorbate on one side, which is 0.73 per nm².", "search": "The learned potential PET-MAD with D3 and another learned potential proposed poses from 208 starts and 48 further moves. DFT took a few steps in 3 trials, and went on to relax 2. The search was for the whole molecule, and didn't look for its reactions, whose products may lie much lower. Starts were put in contact, so a barrier may lie between the gas and a structure here.", "known_errors": "Against 25 measured energies of small molecules on bare MgO, TiO₂ and ZnO, r²SCAN+rVV10 passed our check. It missed them by 0.12 eV on average (20% of their mean), always binding too strongly, and changes between like cases by 0.08 eV (23%). The other methods' errors in the energies were 9% in rev-vdW-DF2, 17% in RPBE-D3, 24% in HSE06-D3 and 19% in ωB97M-V. None of those adsorbates had Cl or In, so this case counts as unchecked. In 76 adsorptions of molecules on silicon and, less often, its oxide and nitride, mostly weak ones, the mean differences from our values corrected to CCSD(T) were 8% (0.05 eV) for r²SCAN+rVV10, 10% for rev-vdW-DF2, 12% for ωB97M-V, 15% for RPBE-D3 and 17% for HSE06-D3. In 70 random cases, two searches that were at least as thorough as this one differed by over 0.05 eV in five (by up to 1.2 eV, or about 50%), and in a sixth only one of them found a minimum with the molecule whole. So a lower structure is missed in a few per cent or more. In 25 cases, 1.3 to 2 times the area moved the energy by 0.02 eV on average (1%), and 0.19 at most. In 27 cases on nine crystalline faces, a slab half as thick again moved it by 0.01 eV on average (1%) and 0.08 at most, but on rutile TiO₂(110) the thickness moved it by up to 0.3 eV (12%).", "notes": ["The energies count from a single molecule, but its vapour can be largely dimers or larger clusters, from which it would bind less strongly."], "adsorption_energy_eV": {"r²SCAN+rVV10": -5.04, "rev-vdW-DF2": -4.47, "RPBE-D3": -4.17, "HSE06-D3": -5.05, "ωB97M-V": -4.9}, "agreement": "The 5 functionals agree on the sign. They span 0.88 eV, or 17% of r²SCAN+rVV10's value.", "log10_of_the_desorption_rate_per_s": {"about": "Only an estimate, which takes the binding energy for the barrier. Its prefactor of 1e16 per second is assumed, and could be off by two or three powers of ten. Each 0.1 eV of error in the energy is about another, and r²SCAN+rVV10 mostly binds too strongly, so the true rate is probably higher, and may lie outside the range. A reaction may come first.", "150 °C": {"r²SCAN+rVV10": -44, "range_over_the_functionals": [-44, -34]}, "300 °C": {"r²SCAN+rVV10": -28, "range_over_the_functionals": [-28, -21]}}, "in_r²SCAN+rVV10": {"geometry": {"about": "A bond here is a distance within 0.4 Å of the sum of two covalent radii, or 0.3 Å with H.", "binding": "3 of its Cl are each bonded to 1 Al of the surface; its In is bonded to 3 O of the surface.", "bonds_to_the_surface": {"adsorbate Cl (which had bonds to 1 In) to surface Al (which had bonds to 3 O)": {"ang": [2.3, 2.3, 2.3], "bond_index_ICOBI": [0.55, 0.55, 0.55]}, "adsorbate In (which had bonds to 3 Cl) to surface O (which had bonds to 3 Al)": {"ang": [2.18, 2.18, 2.18], "bond_index_ICOBI": [0.33, 0.33, 0.33]}}, "height_of_its_lowest_In_over_the_outermost_Al_and_O_ang": 1.55, "its_most_changed_bonds_free_and_adsorbed_ang": {"In–Cl": [[2.298, 2.51], [2.298, 2.51], [2.298, 2.51]]}, "angles_free_and_adsorbed_deg": {"at its bonded In": [[120.0, 120.0, 120.0], [102.7, 102.7, 102.7]]}, "largest_move_in_the_slab_but_for_H_ang": {"Al": 0.35}, "shortest_distance_to_its_periodic_images_ang": 8.88}, "parts_of_the_energy_eV": {"straining_the_slab": 1.82, "straining_the_adsorbate": 1.61, "joining_the_two_in_those_shapes": -8.47}, "rVV10's_term_within_the_whole_eV": -0.5, "bader_charges_e": {"net_on_the_adsorbate's_atoms": -0.27, "at_its_closest_bonds_before_and_after": {"adsorbate Cl (which had bonds to 1 In)": [-0.54, -0.71], "surface Al (which had bonds to 3 O)": [2.55, 2.56], "adsorbate In (which had bonds to 3 Cl)": [1.62, 1.85], "surface O (which had bonds to 3 Al)": [-1.71, -1.64]}}, "dipole_of_the_free_adsorbate_debye": 0.0, "shift_of_the_vacuum_level_on_adsorption_eV": 0.12, "vibrations": {"about": "Harmonic and unscaled. The slab is fixed but for atoms bonded to the adsorbate (unless 6.5 or more times as heavy as their partner), so some modes are partly the slab's. The zero-point change is with all of it fixed. The adsorbed list has only modes with over 12% of their kinetic energy on the adsorbate, so it may lack the Al–Cl and In–O stretching against the surface, in which mostly the slab's lighter atom moves. Modes against the surface are rough, and those under 100 cm⁻¹ aren't listed.", "free_per_cm": [392, 392, 344], "adsorbed_per_cm": [376, 356, 356, 230, 228, 228, 193, 186, 186, 152, 114, 114], "change_of_zero_point_energy_on_adsorption_eV": 0.05}, "other_relaxed_structures": [{"binding": "2 of its Cl are each bonded to 1 Al of the surface; its In is bonded to 3 O of the surface. Within the slab 1 Al–O bond formed.", "closest_bonds": ["adsorbate Cl (which had bonds to 1 In) to surface Al (which had bonds to 3 O), 2.22 Å", "adsorbate Cl (which had bonds to 1 In) to surface Al (which had bonds to 3 O), 2.23 Å"], "energy_from_the_same_zero_eV": -4.37}], "structure": {"about": "In Å, from the slab's nearest atom, with z along the outward normal.", "cell_ang": [[12.576, 0.0, 0.0], [-6.288, 10.891, 0.0], [0.0, 0.0, 28.0]], "adsorbate": ["In -1.40 0.49 1.60", "Cl 0.80 1.03 2.69", "Cl -2.97 2.12 2.69", "Cl -2.02 -1.68 2.69"], "nearest_atoms_of_the_slab": ["O 0.00 0.00 0.00", "O -1.67 1.95 0.00", "O -2.52 -0.47 0.00", "Al 1.37 1.04 0.46", "Al -2.30 -2.18 0.46", "Al -3.26 2.61 0.46", "Al -1.40 0.49 -1.37", "O -0.75 -2.66 -0.06", "O 1.01 2.63 -0.06", "O -4.45 1.51 -0.06", "O 2.87 0.43 -0.02", "O -3.48 4.22 -0.02", "O -3.59 -3.17 -0.02", "Al -0.50 3.07 -0.90", "Al -4.08 -0.02 -0.90", "Al 0.39 -1.58 -0.90"]}}, "orbital_levels_from_the_vacuum_eV": {"about": "A thin slab's edges differ from a thick crystal's, and may be those of either face. An empty level within 1.2 eV of the vacuum is left out.", "r²SCAN+rVV10": {"clean_slab_over_the_whole_zone": {"highest_filled": -6.63, "lowest_empty": -1.29}, "free_adsorbate": {"highest_filled": -8.33, "lowest_empty": -3.54}, "with_the_adsorbate_on_the_mesh": {"highest_filled": -6.77, "lowest_empty": -2.97, "shares_of_those_on_the_adsorbate": [0.0, 0.83]}}, "HSE06": {"clean_slab_over_the_whole_zone": {"highest_filled": -7.37}, "free_adsorbate": {"highest_filled": -9.03, "lowest_empty": -3.3}, "with_the_adsorbate_on_the_mesh": {"highest_filled": -7.51, "lowest_empty": -2.68, "shares_of_those_on_the_adsorbate": [0.0, 0.84]}}}, "runs_below": "They are those on the slab with its adsorbate, and any that ran out of memory. The references' had like inputs, and are left out with their warnings. The first steps were stopped after six on purpose, which the DFT code can call a failure.", "run_times": ["relaxations with a learned potential, and not DFT (144 atoms): 26 s on one shared H100.", "search for poses with the learned potential PET-MAD-S 1.6.0 and D3 (144 atoms): 941 s on 16 vCPUs (Intel Xeon).", "r²SCAN+rVV10 first steps from several poses in the DFT code (144 atoms): 245 s on 8 vCPUs (AMD EPYC).", "r²SCAN+rVV10 forces at displaced structures, for vibrations, in the DFT code (144 atoms): 1,250 s on 8 vCPUs (AMD EPYC).", "r²SCAN+rVV10 single point, 2 runs (144 atoms): 99 to 152 s each on 8 vCPUs (AMD EPYC).", "rev-vdW-DF2 and RPBE single points (144 atoms): 32 s on 8 vCPUs (AMD EPYC).", "HSE06 single point (144 atoms): 12 s on one H200.", "ωB97M-V single point (144 atoms): 17 s on one H200."]}